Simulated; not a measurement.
{"formula": "Ba3YB9O18", "space_group": "P6_3/m", "property": "Seebeck coefficient against doping and temperature", "of": {"carriers": "electrons"}, "method": {"name": "Boltzmann equation at a constant relaxation time, on r²SCAN's bands with spin–orbit coupling", "program": "The DFT code and BoltzTraP2 26.3.1", "known_error": "In our only tests with gaps over 1 eV in r²SCAN, on three oxides and TiCoSb, whose gaps reach 2.2 eV, it fell short of all 14 measured coefficients, typically by a third. Our checks add no k-points between the lines that a note describes, so a value can occasionally be off by several times what they show, above all where many bands cross near an edge, as in a supercell."}, "notes": ["Each mass is that of one parabolic band with as many electrons and the same conductivity or Seebeck coefficient.", "The values without an axis are for grains of all orientations side by side.", "While one sign of carrier conducts, the coefficient depends on how the relaxation time changes with energy, and not on its length. The second set of values has scattering in proportion to the density of states, which in doped crystals missed measurements by more, nearly always falling short, and sometimes had the wrong sign.", "The highest power factor is sought among the dopings of 10¹⁷ to 10²¹ per cm³ that give the coefficient the carriers' own sign, and leave the Fermi level within 0.5 eV of the gap.", "Doping only moves the Fermi level in the static crystal's bands, which is crude at 10²¹ per cm³. Phonon drag and polarons are left out, and whether the crystal can be so doped or so heated isn't calculated.", "The remaining notes are on the crystal's structure and ground state.", "The gap in r²SCAN is typically 20 to 30% too narrow, by our tests."], "values": {"net_doping_per_cm3": [1e+18, 1e+19, 1e+20, 1e+21], "seebeck_coefficient_microvolt_per_K": {"300 K": [-419, -227, null, null], "600 K": [-509, -313, -134, -12], "900 K": [-560, -362, -175, -29]}, "seebeck_coefficient_with_scattering_by_density_of_states_microvolt_per_K": {"300 K": [-374, -185, null, null], "600 K": [-460, -265, null, 37], "900 K": [-508, -312, -127, 26]}, "seebeck_coefficient_by_axis_microvolt_per_K": {"a": {"300 K": [-419, -226, -75, null], "600 K": [-508, -312, -134, -9], "900 K": [-560, -363, -175, -26]}, "c": {"300 K": [null, null, null, null], "600 K": [-510, -314, null, null], "900 K": [null, null, null, null]}}, "conductivity_over_relaxation_time_1e18_per_ohm_m_s": {"300 K": [0.05, 0.5, 4.8, null], "600 K": [0.048, 0.48, null, null], "900 K": [0.045, 0.44, null, null]}, "conductivity_over_relaxation_time_by_axis_1e18_per_ohm_m_s": {"a": {"300 K": [0.041, 0.41, 3.8, null], "600 K": [0.039, 0.39, 3.7, 20], "900 K": [0.036, 0.36, 3.4, 17]}, "c": {"300 K": [null, null, null, null], "600 K": [0.066, 0.66, null, null], "900 K": [null, null, null, null]}}, "fermi_level_above_the_conduction_band_bottom_eV": {"300 K": [-0.06, 0.01, 0.13, null], "600 K": [-0.18, -0.05, 0.11, 0.48], "900 K": [-0.32, -0.14, 0.08, 0.43]}, "conductivity_mass_in_electron_masses": {"300 K": [0.56, 0.56, 0.59, null], "600 K": [0.58, 0.59, null, null], "900 K": [0.63, 0.64, null, null]}, "seebeck_mass_in_electron_masses": {"300 K": [0.56, 0.56, null, null], "600 K": [0.56, 0.56, 0.56, null], "900 K": [0.56, 0.56, 0.55, 0.32]}, "highest_power_factor_over_relaxation_time_1e10_W_per_m_K2_s": {"300 K": null, "600 K": null, "900 K": null}, "doping_at_that_power_factor_per_cm3": {"300 K": null, "600 K": null, "900 K": null}, "seebeck_coefficient_at_that_power_factor_microvolt_per_K": {"300 K": null, "600 K": null, "900 K": null}, "gap_of_these_bands_eV": 5.98}, "structure": {"cell": {"a": 7.215, "c": 16.859}, "sites": [["Ba", "2a", 0, 0, 0.25], ["Ba", "4f", "1/3", "2/3", 0.1303], ["Y", "2b", 0, 0, 0], ["B", "6h", 0.4951, 0.1165, 0.25], ["B", "12i", 0.1647, 0.4495, 0.5824], ["O", "6h", 0.0814, 0.4143, 0.25], ["O", "6h", 0.458, 0.2905, 0.25], ["O", "12i", 0.0042, 0.2495, 0.5828], ["O", "12i", 0.1234, 0.62, 0.5816]], "relaxed_in": "r²SCAN", "starting_structure": "a measured one from the Crystallography Open Database"}, "ground_state": {"method": "r²SCAN", "program": "dft", "energy_above_hull_meV_per_atom": 8, "magnetic_order": "none"}, "notes_on_the_results": {"notes": ["The bands have a gap of 5.98 eV, against a gap of 5.99 eV without spin–orbit coupling.", "The sums count the calculated bands' states within 1.2 eV of the band edges, with BoltzTraP2's limit on the Fermi function's argument (fd._FD_XMAX) set to 60. For the second set, our script finds the mean squared velocity at each energy in bins of 0.005 meV, on up to eight randomly shifted k-meshes.", "BoltzTraP2 interpolated the bands from 70 k-points that symmetry leaves distinct, and misses further points near the edges by about 2 meV. The crystal's lattice planes lie up to 16.9 Å apart, so each k-point near a band edge was put on a line of 12 across the zone, at right angles to those planes. As a check, the sums were repeated with lines of half as many, and with a Fourier series that is smoother from one line to the next, each time with other random shifts. That changes the given tables of Seebeck coefficients and conductivities by 5% or less, with a coefficient's size taken as at least 86 μV/K and at most 500. Any that it changes by over 5%, or doesn't give, is null, as is an axis's coefficient wherever its conductivity is. So is any mass or power factor that rests on one, or itself changes by over 10%, or whose best doping isn't settled.", "A Seebeck coefficient is also null where the Fermi level would lie over 0.5 eV beyond the gap, which wasn't calculated."]}, "run_times": {"this_property": ["r²SCAN+SOC single point with band energies, 2 runs (62 atoms, 32 k-points): 63 s (bands at 10 k-points) and 3.7 min (bands at 48 k-points) on 16 vCPUs (Intel Xeon).", "r²SCAN+SOC single point with band energies (62 atoms, 32 k-points, bands at 54 k-points): 2.0 min on 16 vCPUs (Intel Xeon).", "BoltzTraP2, band interpolation and Boltzmann transport, 3 runs (62 atoms, 39 bands): from 34 s to 48 s (both of those: 70 irreducible k-points) on 4 vCPUs (AMD EPYC), summing to 2.1 min.", "Together these used 2.0 vCPU-hours."]}}